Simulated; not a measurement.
{"formula": "Sc2Ti2Sn2O", "space_group": "I4/mmm", "property": "Mössbauer parameters", "of": {"nucleus": "119Sn"}, "method": {"name": "r²SCAN", "program": "dft", "known_error": "In our tests its isomer shifts missed 27 measured ones by 0.12 mm/s on average, and its splittings were typically a quarter off, and too large for tin(II)."}, "notes": ["The parameters are for atoms at rest. Velocities are for the γ ray of 23.87 keV. The splitting has the sign of eQVzz, for the excited level's tabulated quadrupole moment Q of −132 mb (Stone, IAEA, INDC(NDS)-0833, 2021).", "The hyperfine field rests on the calculated magnetic order, leaves out its orbital and dipolar parts, and isn't given as a value. At Sb in Pd₂MnSb it was 15% too large (Phys. Rev. C 13, OSTI 7362589).", "The isomer shift is against CaSnO₃ or SnO₂, from the density at the nucleus by a straight line that is fitted to the measured shifts of 27 sites. How well it ranks similar crystals hasn't been tested.", "Spin–orbit coupling is left out, which can move the gradients at and beside Sn. In our tests it moved some heavy elements' by next to nothing, and Bi's in Bi₂Se₃ by over half.", "The gradients are those of the magnetic state, whose order, uneven filling of the orbitals or slight distortion can give a site a gradient or an asymmetry that the structure's symmetry forbids.", "A range runs over a site's atoms, which the magnetic state makes differ.", "The remaining notes are on the crystal's structure and ground state.", "r²SCAN can give a metal moments that are too large, or that the real one lacks, and can choose the wrong order."], "caution": "The crystal's structure or ground state is in some doubt; see the notes after the results.", "structure": {"cell": {"a": 4.196, "c": 14.811}, "sites": [["Sc", "4e", 0, 0, 0.1562], ["Ti", "4c", 0, 0.5, 0], ["Sn", "4e", 0, 0, 0.3586], ["O", "2a", 0, 0, 0]], "relaxed_in": "r²SCAN", "starting_structure": "a calculated one from the Alexandria database"}, "values": {"sites": {"Sn": {"isomer_shift_mm_per_s": 1.76, "quadrupole_splitting_mm_per_s": 0.22, "Vzz_1e21_V_per_m2": -2.5, "asymmetry": {"from": 0.56, "to": 0.66}, "contact_hyperfine_field_T": null}}}, "ground_state": {"method": "r²SCAN", "program": "dft", "energy_above_hull_meV_per_atom": 83, "magnetic_order": "antiferromagnetic"}, "notes_on_the_results": {"notes": ["At Sn the calculation gives a contact hyperfine field of size 4.8 to 6.0 T.", "By Löwdin's projections, Sn's valence shell holds 1.43 s and 3.44 p electrons, of which the p orbital along the axis of Vzz holds 1.18 electrons, and the two across it 1.13 each on average. These counts move charge from anions to cations, so they compare only between sites with like neighbours, and to about 0.03 electron. In our tests an imbalance of under 0.2 electron followed the gradient poorly. In a few test crystals an s electron was worth about +3.6 mm/s of shift, and a p electron −0.4.", "The remaining notes are on the crystal's structure and ground state.", "In its magnetic order, a distortion strains the crystal by up to 0.5% and shifts atoms by up to 0.07 Å, which is averaged out in the structure that is given."]}, "run_times": {"this_property": ["r²SCAN single point with electric field gradients, 2 runs (14 atoms, spin-polarised): 86 s (392 k-points) and 3.1 min (864 k-points) on 16 vCPUs (AMD EPYC).", "r²SCAN single point (14 atoms, 392 k-points, spin-polarised): 99 s on 16 vCPUs (AMD EPYC).", "Together these used 99 vCPU-minutes."]}}